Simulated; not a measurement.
{"formula": "Mg2Pt4Si3", "space_group": "Cmce", "property": "plasma frequency and Fermi velocity", "method": {"name": "r²SCAN", "program": "The DFT code and BoltzTraP2 26.3.1", "known_error": "In our tests on 28 metals, its plasma frequencies missed the measured ones by 13% in the median and were mostly too high, most of all in the magnets Fe and FeSn, at 1.7 and 2.6 times the measured."}, "notes": ["BoltzTraP2 interpolated the bands from 2380 irreducible k-points. The sums over the Fermi surface are at 300 K, without spin–orbit coupling. The plasma frequency is Drude's, unscreened. All electrons are taken to have one mean free path λ, which isn't calculated. Correlations that make electrons heavier are left out."], "structure": {"cell": {"a": 5.481, "b": 14.755, "c": 6.943}, "sites": [["Mg", "8f", 0, 0.0918, 0.3967], ["Pt", "8e", 0.25, 0.4325, 0.25], ["Pt", "8f", 0, 0.1781, 0.0351], ["Si", "4a", 0, 0, 0], ["Si", "8e", 0.25, 0.2645, 0.25]], "relaxed_in": "r²SCAN", "starting_structure": "a calculated one from the Alexandria database"}, "values": {"plasma_frequency_eV": 4.68, "rms_fermi_velocity_1e5_m_per_s": 6.31, "resistivity_times_mean_free_path_1e-16_ohm_m2": 15.4, "lowest_plasma_frequency_eV": 4.09, "highest_plasma_frequency_eV": 5.4, "resistivity_times_mean_free_path_along_best_axis_1e-16_ohm_m2": 12.3, "resistivity_times_mean_free_path_along_worst_axis_1e-16_ohm_m2": 19.1}, "ground_state": {"method": "r²SCAN", "program": "dft", "energy_above_hull_meV_per_atom": 42, "magnetic_order": "none"}, "notes_on_the_results": {"notes": ["The plasma frequency is 5.40 eV along b, 4.44 along c and 4.09 along a, with a root mean square of 4.68. On their own k-mesh, these sums have 0.33 states per eV and atom at the Fermi level.", "The resistivity times λ is 12.3 × 10⁻¹⁶ Ω m² along b, 16.4 along c and 19.1 along a, with a harmonic mean of 15.4."]}, "run_times": {"this_property": ["r²SCAN single point with band energies, 11 runs (18 atoms, 160 k-points): from 16 s (bands at 136 k-points) to 48 s (bands at 910 k-points) on 16 vCPUs, summing to 5.7 min.", "BoltzTraP2, band interpolation and Boltzmann transport, 5 runs (18 atoms): from 6 s (8 bands, 352 irreducible k-points) to 32 s (8 bands, 2,380 irreducible k-points) on 4 vCPUs, summing to 65 s.", "Together these used 96 vCPU-minutes."]}}